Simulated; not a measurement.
{"property": "adsorption energy", "adsorbate": "Si(OEt)4", "adsorbate_name": "tetraethoxysilane", "adsorbate_formula": "C8H20O4Si", "surface": "bare MgO(100)", "series": ["Adsorption of the compounds SiX4 on bare MgO(100), changing the ligands", "Adsorption of Si(OEt)4 on bare oxides, changing the oxide"], "definition": "The energy of the slab with one adsorbate, less those of the relaxed clean slab and the free adsorbate, so that a negative one means binding. It has no zero-point, thermal or spin–orbit term.", "method": "Plane-wave PAW DFT, with a dipole correction and Gaussian smearing of 0.01 eV, extrapolated to none. r²SCAN+rVV10 relaxed the slabs at a cutoff of 570 eV with the Γ point. rev-vdW-DF2, RPBE-D3, HSE06-D3 and ωB97M-V are self-consistent single points on those structures, at 510 eV (570 for ωB97M-V). D3 is the dftd3 library's, with zero damping for RPBE and Becke–Johnson damping for HSE06. The free adsorbate is in a box, at Γ, relaxed from a conformer that the learned potential OrbMol chose. The DFT code's cutoffs are the middle of a smooth edge, and its single points have its search for lower electronic states. The slab's runs have no spin, and that with the adsorbate was tested for a magnetic state.", "slab": "The slab was cut from the bulk crystal, with 3 planes, of which the lowest is held. Its back is bare and relaxed. Its cell has 48 Mg and 48 O, and one adsorbate on one side, which is 0.71 per nm².", "search": "The learned potential PET-MAD with D3 and another learned potential proposed poses from 240 starts and 48 further moves. DFT took a few steps in 10 trials, and went on to relax 2. The search was for the whole molecule, and didn't look for its reactions, whose products may lie much lower. Starts were put in contact, so a barrier may lie between the gas and a structure here.", "known_errors": "Against 25 measured energies of small molecules on bare MgO, TiO₂ and ZnO, r²SCAN+rVV10 passed our check. It missed them by 0.12 eV on average (20% of their mean), always binding too strongly, and changes between like cases by 0.08 eV (23%). The other methods' errors in the energies were 9% in rev-vdW-DF2, 17% in RPBE-D3, 24% in HSE06-D3 and 19% in ωB97M-V. None of those adsorbates had Si, so this case counts as unchecked. In 76 adsorptions of molecules on silicon and, less often, its oxide and nitride, mostly weak ones, the mean differences from our values corrected to CCSD(T) were 8% (0.05 eV) for r²SCAN+rVV10, 10% for rev-vdW-DF2, 12% for ωB97M-V, 15% for RPBE-D3 and 17% for HSE06-D3. In 70 random cases, two searches that were at least as thorough as this one differed by over 0.05 eV in five (by up to 1.2 eV, or about 50%), and in a sixth only one of them found a minimum with the molecule whole. So a lower structure is missed in a few per cent or more. In 25 cases, 1.3 to 2 times the area moved the energy by 0.02 eV on average (1%), and 0.19 at most. In 27 cases on nine crystalline faces, a slab half as thick again moved it by 0.01 eV on average (1%) and 0.08 at most, but on rutile TiO₂(110) the thickness moved it by up to 0.3 eV (12%).", "adsorption_energy_eV": {"r²SCAN+rVV10": -2.18, "rev-vdW-DF2": -1.72, "RPBE-D3": -2.06, "HSE06-D3": -2.61, "ωB97M-V": -2.25}, "agreement": "The 5 functionals agree on the sign. They span 0.89 eV, or 41% of r²SCAN+rVV10's value.", "log10_of_the_desorption_rate_per_s": {"about": "Only an estimate, which takes the binding energy for the barrier. Its prefactor of 1e16 per second is assumed, and could be off by two or three powers of ten. Each 0.1 eV of error in the energy is about another, and r²SCAN+rVV10 mostly binds too strongly, so the true rate is probably higher, and may lie outside the range. A reaction may come first.", "150 °C": {"r²SCAN+rVV10": -10, "range_over_the_functionals": [-15, -4]}, "300 °C": {"r²SCAN+rVV10": -3, "range_over_the_functionals": [-7, 1]}}, "in_r²SCAN+rVV10": {"geometry": {"about": "A bond here is a distance within 0.4 Å of the sum of two covalent radii, or 0.3 Å with H.", "binding": "Its Si is bonded to 1 O of the surface; 4 of its O are each bonded to 1 Mg of the surface.", "bonds_to_the_surface": {"adsorbate Si (which had bonds to 4 O) to surface O (which had bonds to 5 Mg)": {"ang": [1.67], "bond_index_ICOBI": [0.72]}, "adsorbate O (which had bonds to 1 C and 1 Si) to surface Mg (which had bonds to 5 O)": {"ang": [2.15, 2.15, 2.17, 2.17], "bond_index_ICOBI": [0.1, 0.09, 0.09, 0.1]}}, "height_of_its_lowest_Si_over_the_outermost_Mg_and_O_ang": 1.9, "its_most_changed_bonds_free_and_adsorbed_ang": {"Si–O": [[1.625, 1.744], [1.625, 1.74], [1.625, 1.738], [1.625, 1.738]]}, "largest_move_in_the_slab_but_for_H_ang": {"O": 0.22}, "shortest_distance_to_its_periodic_images_ang": 4.8}, "parts_of_the_energy_eV": {"straining_the_slab": 0.71, "straining_the_adsorbate": 3.89, "between_its_periodic_images_without_the_slab": -0.01, "joining_the_two_in_those_shapes": -6.77}, "rVV10's_term_within_the_whole_eV": -0.81, "bader_charges_e": {"net_on_the_adsorbate's_atoms": -0.17, "at_its_closest_bonds_before_and_after": {"adsorbate Si (which had bonds to 4 O)": [3.32, 3.3], "surface O (which had bonds to 5 Mg)": [-1.74, -1.74], "adsorbate O (which had bonds to 1 C and 1 Si)": [-1.42, -1.42], "surface Mg (which had bonds to 5 O)": [1.74, 1.75]}}, "dipole_of_the_free_adsorbate_debye": 0.01, "shift_of_the_vacuum_level_on_adsorption_eV": -0.32, "other_relaxed_structures": [{"binding": "2 of its O are each bonded to 1 Mg of the surface.", "closest_bonds": ["adsorbate O (which had bonds to 1 C and 1 Si) to surface Mg (which had bonds to 5 O), 2.16 Å", "adsorbate O (which had bonds to 1 C and 1 Si) to surface Mg (which had bonds to 5 O), 2.27 Å"], "energy_from_the_same_zero_eV": -1.4}], "structure": {"about": "In Å, from the slab's nearest atom, with z along the outward normal.", "cell_ang": [[11.866, 0.0, 0.0], [0.0, 11.866, 0.0], [0.0, 0.0, 28.0]], "adsorbate": ["Si 0.03 0.01 1.67", "C -2.43 2.86 3.19", "C -1.05 2.39 2.80", "O -1.16 1.24 1.96", "H -2.97 2.08 3.73", "H -3.01 3.11 2.29", "H -2.37 3.75 3.82", "H -0.47 2.13 3.70", "H -0.49 3.17 2.27", "C 2.45 -2.87 3.18", "C 1.07 -2.35 2.80", "O 1.22 -1.22 1.95", "H 2.36 -3.76 3.81", "H 3.00 -3.14 2.28", "H 3.01 -2.11 3.72", "H 0.48 -3.12 2.28", "H 0.52 -2.07 3.71", "C -3.53 -1.21 2.74", "C -2.06 -1.19 3.09", "O -1.23 -1.16 1.95", "H -4.14 -1.25 3.65", "H -3.80 -0.32 2.18", "H -3.76 -2.10 2.15", "H -1.85 -0.32 3.72", "H -1.81 -2.09 3.67", "C 2.19 0.96 4.17", "C 2.47 1.08 2.69", "O 1.26 1.21 1.93", "H 1.58 0.07 4.38", "H 3.12 0.85 4.73", "H 1.66 1.84 4.55", "H 3.04 2.00 2.49", "H 3.04 0.23 2.33"], "nearest_atoms_of_the_slab": ["O 0.00 0.00 0.00", "Mg -1.58 -1.56 -0.13", "Mg 1.57 1.59 -0.16", "Mg 1.58 -1.56 -0.16", "Mg -1.58 1.57 -0.15", "O 3.00 -2.99 -0.23", "O -3.00 3.01 -0.23", "O 0.00 3.00 -0.25", "O 0.00 -2.99 -0.25", "O -2.99 0.01 -0.26", "Mg -4.46 -1.47 -0.27", "O 2.99 0.01 -0.26", "O -3.00 -2.99 -0.23", "O 3.00 3.01 -0.23", "Mg -1.48 4.47 -0.28", "Mg 1.48 -4.46 -0.28", "Mg -4.47 1.49 -0.28", "Mg 4.47 1.49 -0.28", "Mg 4.46 -4.45 -0.27", "O -5.93 0.01 -0.23", "Mg -4.46 4.46 -0.27", "O -5.93 -2.96 -0.22", "Mg 4.47 -1.47 -0.28", "Mg -4.45 -4.45 -0.27", "Mg 1.48 4.47 -0.27", "Mg -1.48 -4.46 -0.28", "O 2.97 -5.92 -0.23", "O 0.00 5.94 -0.23"]}}, "orbital_levels_from_the_vacuum_eV": {"about": "A thin slab's edges differ from a thick crystal's, and may be those of either face. An empty level within 1.2 eV of the vacuum is left out.", "r²SCAN+rVV10": {"clean_slab_over_the_whole_zone": {"highest_filled": -5.45, "lowest_empty": -1.36}, "free_adsorbate": {"highest_filled": -6.66}, "with_the_adsorbate_on_the_mesh": {"highest_filled": -5.13, "shares_of_those_on_the_adsorbate": [0.0]}}, "HSE06": {"clean_slab_over_the_whole_zone": {"highest_filled": -6.1, "lowest_empty": -1.22}, "free_adsorbate": {"highest_filled": -7.52}, "with_the_adsorbate_on_the_mesh": {"highest_filled": -5.82, "shares_of_those_on_the_adsorbate": [0.0]}}}, "runs_below": "They are those on the slab with its adsorbate, and any that ran out of memory. The references' had like inputs, and are left out with their warnings. The first steps were stopped after six on purpose, which the DFT code can call a failure.", "run_times": ["run in the DFT code that needed more memory: 47 s on 8 vCPUs (AMD EPYC).", "relaxations with a learned potential, and not DFT (129 atoms): 66 s on one shared H100.", "search for poses with the learned potential PET-MAD-S 1.6.0 and D3 (129 atoms): 2,033 s on 16 vCPUs (AMD EPYC).", "r²SCAN+rVV10 first steps from several poses in the DFT code, 3 runs (129 atoms): 340 to 414 s each on 8 vCPUs (AMD EPYC, Intel Xeon).", "r²SCAN+rVV10 relaxation (129 atoms): 187 s on 8 vCPUs (AMD EPYC).", "r²SCAN+rVV10 single point, 2 runs (129 atoms): 187 to 486 s each on 8 vCPUs (Intel Xeon).", "rev-vdW-DF2 and RPBE single points (129 atoms): 67 s on 8 vCPUs (AMD EPYC).", "HSE06 single point (129 atoms): 394 s on 8 vCPUs (Intel Xeon).", "ωB97M-V single point (129 atoms): 1,005 s on 8 vCPUs (AMD EPYC)."]}